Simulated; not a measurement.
{"formula": "Rb4TlNi3F12", "space_group": "Im-3m", "property": "magnetic ground state among collinear orders", "method": {"name": "r²SCAN+U (U = 2.4 eV on Ni)", "program": "dft", "known_error": "On oxides and halides with a U in our tests, it told rightly whether a magnet has a net moment or is an antiferromagnet in 158 of 184, missed measured ordered moments by 0.3 μB on average, and gave an order to 10 of 11 that really have none. Its competing phases and elements may have used any of our builds. Put on one zero, their energies agreed within 0.13 meV per atom in nine of ten, but about one magnetic run in fifty ended in another state."}, "notes": ["The moments are spins alone, and a site's is that within a sphere whose radius is about 0.4 of its atom's shortest bond.", "A label such as F2 counts that element's sites, in the structure's order.", "The values with spin–orbit coupling rest on a further run, with no atom moved and the spins started along c. All the others leave it out.", "In our tests on five chlorides and bromides, the gap in r²SCAN with a U was up to 1.5 eV too narrow. We have tested no fluoride, whose gap may be several eV too narrow."], "caution": "Some of these results are doubtful; see the notes after them.", "structure": {"cell": {"a": 8.456}, "sites": [["Rb", "8c", 0.25, 0.25, 0.25], ["Tl", "2a", 0, 0, 0], ["Ni", "6b", 0, 0.5, 0.5], ["F", "12d", 0.25, 0, 0.5], ["F", "12e", 0.2727, 0, 0]], "relaxed_in": "r²SCAN+U (U = 2.4 eV on Ni)", "starting_structure": "a calculated one from the Alexandria database"}, "values": {"magnetic_order": "antiferromagnetic", "kind_of_order_is_decided_in_this_method": true, "net_moment_μB_per_formula_unit": 0.0, "site_moments_μB": {"Tl": [0.19, -0.19], "Ni": [1.69, -1.69], "F2": [0.04, -0.04]}, "with_spin_orbit": {"sizes_of_spin_moments_μB": {"Tl": 0.19, "Ni": 1.69}}, "without_it_on_the_same_k_points": {"sizes_of_spin_moments_μB": {"Tl": 0.19, "Ni": 1.69}}, "list_of_orders": [{"order": "the ground state's order (spins opposed in all of the Ni–Ni pairs at 4.23 Å)", "energy_meV_per_magnetic_atom": -37}, {"order": "parallel spins", "energy_meV_per_magnetic_atom": 0}, {"order": "spins opposed in 2/3 of the Ni–Ni pairs at 4.23 Å", "energy_meV_per_magnetic_atom": 10.8}, {"order": "spins opposed in 1/3 of the Ni–Ni pairs at 4.23 Å", "energy_meV_per_magnetic_atom": 21}]}, "ground_state": {"method": "r²SCAN+U", "program": "dft", "energy_above_hull_meV_per_atom": 58}, "notes_on_the_results": {"notes": ["By their coarse meshes of k-points, the list's energies can be several meV off.", "Spins are opposed in all of the Ni–Ni pairs at 4.23 Å and in none at 5.98 Å. The spins form alternating (111) layers, 2.4 Å apart. The pairs that F bridges at over 140° are Ni–F–Ni at 4.23 Å (180°), all opposed.", "This is the lowest state found from five collinear starts. The list's distances and energies, per Ni, are from rougher runs with fewer k-points, on the structure relaxed from parallel spins. With the full k-points, and relaxed only where that promised a gain, this state lies 37 meV per Ni below parallel spins. Relaxing this order promised next to no gain, so its structure is the one to which the parallel start relaxed. The list leaves out the state without moments, which lies at +2074."]}}